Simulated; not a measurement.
{"material": "AlN with Li on 8.33% of the cation sites and P on 8.33% of the cation sites, stress-free", "wanted": "its permittivity, stiffness and piezoelectric constants", "series": ["AlN with 4 Li on cation sites and 4 X on cation sites, in a cell of 48 formula units, stress-free: the element X changes", "AlN with n Li on cation sites and n P on cation sites, in a cell of 48 formula units, stress-free: the number n changes"], "method": "Plane-wave PAW DFT in our DFT code, at 0 K, in a neutral periodic cell of 48 formula units, Al40Li4P4N48, with a smooth cutoff centred at 570 eV (510 in HSE06). Structures were searched with the learned potential PET-MAD, and relaxed on the forces of r²SCAN+rVV10. The cations are in one fixed quasi-random arrangement. The cell's a and c are relaxed, and it keeps its hexagonal shape. Values in r²SCAN, PBEsol, LDA and HSE06 are each relaxed again in that functional, on its own lattice. Gaps are between the last filled and the first empty level on four k-points that include Γ, after a search for lower electronic states. Optical permittivities and Born charges are by perturbation theory, on k-points that our DFT code refines. The ions' harmonic response, the stiffness and the Berry phases are by finite differences on the k-point (¼, ¼, ¼), and in HSE06 on those four points.", "definitions": "Permittivities are relative and at fixed strain, stiffnesses are at fixed field, and piezoelectric constants are the proper ones. All are those of one domain, with no part from moving walls, hopping defects or a change of phase. Axis 3 is c, from a cation to the anion that it bonds along c, and the tensors are averaged about it. d33f = e33/C33 and e31f = e31 − e33·C13/C33 are a clamped film's, kt² = e33²/(e33² + ε₀·ε33·C33), and the sound speed is the longitudinal one at open circuit. The effective polar frequency is that at which one vibration with all the Born charges' strength would give the ions' part of the permittivity. The shifts are means along axis 3, for a field or a strain along it, and linearity is tested only there. Coordinations are Hoppe's effective ones.", "known_errors": ["Mean errors of r²SCAN+rVV10 against measurements at room temperature, with marks that were set beforehand: undoped wurtzites' stiffness, 5% on 15 values (mark 10%); undoped wurtzites' piezoelectric constants, 17% on 6 values (mark 20%); undoped wurtzites' static permittivity, 8% on 5 values (mark 15%); AlScN's stiffness, 5% on 14 values (mark 10%) and 8% on 6 changes with doping (mark 50%); AlScN's piezoelectric constants e, 10% on 11 values (mark 20%) and 22% on 2 changes with doping (mark 50%); AlScN's piezoelectric constants d, 13% on 7 values (mark 30%); d33 in wurtzite alloys other than AlScN, 57% on 4 values (mark 30%), which misses; their gain in d33, 37% on 6 changes with doping (mark 50%); AlN alloys' coupling, 36% on 7 values (mark 30%) and 65% on 2 changes with doping (mark 50%), which misses; AlN alloys' sound speed, 6% on 5 values (mark 7%) and 20% on 3 changes with doping (mark 50%); AlN alloys' static permittivity, 19% on 8 values (mark 20%); wurtzites' optical permittivity, 12% on 11 values (mark 10%) and 37% on 5 changes with doping (mark 50%), which misses.", "For AlN and its alloys alone, the sizes were off by these amounts: static permittivity −35 to +15% (9 values); constants e −13 to +24% (14 values); constants d −22 to +28% (9 values); coupling −4 to +94% (7 values); stiffness −16 to +14% (19 values); optical permittivity −6 to −3% (3 values).", "Most alloys' measured values are films' or resonators', and laboratories differ by up to about half, so that error may not all be the method's. Strained films, GaN's piezoelectric constants and hosts other than AlN, GaN and ZnO weren't checked against measurements.", "Against denser k-meshes, in three alloys, the semilocal permittivities, stiffnesses and e33 moved by 0.2% at most, and the shears' e by under 2%.", "In 8 polar cells VASP, along our DFT code's patterns of shifts, differed on average by 12.6% in the ions' part of ε33, 1.2% in e33 and 0.3% in C33.", "In 12 nitride alloys, the standard deviation between two or three quasi-random arrangements was 0 to 8% in e33, 1 to 12% in d33f and 0 to 5% in ε33."], "phases": {"wurtzite": {"static_permittivity_33": {"r²SCAN+rVV10": 11.34, "r²SCAN": 11.35, "PBEsol": 12.02, "LDA": 11.75, "HSE06": 11.24}, "static_permittivity_11": {"r²SCAN+rVV10": 8.75, "r²SCAN": 8.79, "PBEsol": 9.36, "LDA": 9.11, "HSE06": 8.69}, "optical_permittivity_33": {"r²SCAN+rVV10": 4.54, "r²SCAN": 4.52, "PBEsol": 4.99, "LDA": 4.88, "HSE06": 4.41}, "optical_permittivity_11": {"r²SCAN+rVV10": 4.31, "r²SCAN": 4.29, "PBEsol": 4.69, "LDA": 4.6, "HSE06": 4.21}, "e33_C_per_m2": {"r²SCAN+rVV10": 1.28, "r²SCAN": 1.18, "PBEsol": 1.41, "LDA": 1.49, "HSE06": 1.25}, "e31_C_per_m2": {"r²SCAN+rVV10": -0.55, "r²SCAN": -0.51, "PBEsol": -0.58, "LDA": -0.62, "HSE06": -0.53}, "e15_C_per_m2": {"r²SCAN+rVV10": -0.27, "r²SCAN": -0.25, "PBEsol": -0.31, "LDA": -0.33, "HSE06": -0.28}, "d33_pm_per_V": {"r²SCAN+rVV10": 5.9, "r²SCAN": 5.5, "PBEsol": 7.4, "LDA": 7.5, "HSE06": 6.0}, "d31_pm_per_V": {"r²SCAN+rVV10": -2.4, "r²SCAN": -2.2, "PBEsol": -2.9, "LDA": -3.0, "HSE06": -2.4}, "d15_pm_per_V": {"r²SCAN+rVV10": -2.5, "r²SCAN": -2.3, "PBEsol": -3.1, "LDA": -3.1, "HSE06": -2.5}, "d33f_pm_per_V": {"r²SCAN+rVV10": 4.32, "r²SCAN": 4.01, "PBEsol": 5.24, "LDA": 5.3, "HSE06": 4.31}, "e31f_C_per_m2": {"r²SCAN+rVV10": -0.98, "r²SCAN": -0.9, "PBEsol": -1.1, "LDA": -1.18, "HSE06": -0.97}, "thickness_coupling_kt2_percent": {"r²SCAN+rVV10": 5.2, "r²SCAN": 4.5, "PBEsol": 6.5, "LDA": 7.0, "HSE06": 5.1}, "C33_GPa": {"r²SCAN+rVV10": 296, "r²SCAN": 295, "PBEsol": 269, "LDA": 281, "HSE06": 290}, "C11_GPa": {"r²SCAN+rVV10": 356, "r²SCAN": 354, "PBEsol": 328, "LDA": 345, "HSE06": 354}, "C12_GPa": {"r²SCAN+rVV10": 125, "r²SCAN": 122, "PBEsol": 121, "LDA": 128, "HSE06": 124}, "C13_GPa": {"r²SCAN+rVV10": 100, "r²SCAN": 97, "PBEsol": 99, "LDA": 105, "HSE06": 101}, "C44_GPa": {"r²SCAN+rVV10": 110, "r²SCAN": 110, "PBEsol": 100, "LDA": 104, "HSE06": 111}, "sound_speed_along_c_km_per_s": {"r²SCAN+rVV10": 9.89, "r²SCAN": 9.85, "PBEsol": 9.53, "LDA": 9.64, "HSE06": 9.79}, "gap_eV": {"r²SCAN+rVV10": 1.88, "r²SCAN": 1.89, "PBEsol": 1.4, "LDA": 1.48, "HSE06": 2.78}, "lattice_constants_A": {"r²SCAN+rVV10": [3.1, 4.953], "r²SCAN": [3.104, 4.963], "PBEsol": [3.11, 4.96], "LDA": [3.085, 4.917], "HSE06": [3.101, 4.949]}, "what_explains_them_in_r²SCAN+rVV10": {"c_over_a": 1.597, "mean_u": 0.3854, "least_and_most_buckling_of_a_column_A": [0.13, 0.7], "volume_per_cation_site_A3": 20.62, "density_g_per_cm3": 3.194, "by_element": {"Al": {"coordination": 3.8, "bond_A": 1.873, "bader_charge_e": 2.5, "born_charge_11_33_e": [2.57, 2.74], "shift_against_N_pm_per_MV_per_cm": 0.31, "shift_against_N_pm_per_percent_of_strain": 0.84}, "Li": {"coordination": 3.7, "bond_A": 1.996, "bader_charge_e": 0.87, "born_charge_11_33_e": [0.9, 1.0], "shift_against_N_pm_per_MV_per_cm": 0.44, "shift_against_N_pm_per_percent_of_strain": -0.4}, "P": {"coordination": 3.8, "bond_A": 1.683, "bader_charge_e": 3.43, "born_charge_11_33_e": [3.52, 3.44], "shift_against_N_pm_per_MV_per_cm": 0.11, "shift_against_N_pm_per_percent_of_strain": 0.62}, "N": {"coordination": 3.6, "bond_A": 1.847, "bader_charge_e": -2.44, "born_charge_11_33_e": [-2.51, -2.65]}}, "largest_shear_stress_that_the_held_shape_leaves_GPa": 0.9, "effective_polar_frequency_11_33_per_cm": [616, 524], "ions'_part_of_the_permittivity_33": {"linear": 6.8, "between fields of ±1 MV/cm": 6.82}, "with_the_ions_clamped": {"e33_C_per_m2": -0.38, "C33_GPa": 462}, "ions'_part_of_e33_C_per_m2": {"linear": 1.66, "between strains of ±0.5%": 1.66}}}}, "changes": {"from": "AlN, stress-free", "the wurtzite phase's static permittivity along c": {"r²SCAN+rVV10": 2.19, "r²SCAN": 2.18, "PBEsol": 2.23, "LDA": 2.22, "HSE06": 2.09, "methods_agree_on_the_sign": "yes"}, "the wurtzite phase's e33, in C/m²": {"r²SCAN+rVV10": -0.23, "r²SCAN": -0.28, "PBEsol": -0.18, "LDA": -0.15, "HSE06": -0.28, "methods_agree_on_the_sign": "yes"}, "the wurtzite phase's d33 with its plane clamped, in pm/V": {"r²SCAN+rVV10": 0.4, "r²SCAN": 0.2, "PBEsol": 0.76, "LDA": 0.87, "HSE06": 0.29, "methods_agree_on_the_sign": "yes"}, "the wurtzite phase's thickness coupling kt², in %": {"r²SCAN+rVV10": -1.6, "r²SCAN": -1.9, "PBEsol": -1.1, "LDA": -0.9, "HSE06": -2.0, "methods_agree_on_the_sign": "yes"}, "the wurtzite phase's C33, in GPa": {"r²SCAN+rVV10": -88, "r²SCAN": -89, "PBEsol": -85, "LDA": -90, "HSE06": -91, "methods_agree_on_the_sign": "yes"}}, "r²SCAN+rVV10_structure_of_the_wurtzite_phase": {"cell_A": [[9.301, 0.0, 0.0], [0.0, 10.74, 0.0], [0.0, 0.0, 9.906]], "fractional_positions": {"Al": "0.9973 0.9975 0.9997; 0.1691 0.2484 0.9969; 0.0040 0.1652 0.2511; 0.1637 0.4111 0.2527; 0.0040 0.9981 0.5039; 0.1708 0.2426 0.5067; 0.9998 0.1667 0.7531; 0.1711 0.4174 0.7452; 0.0007 0.4984 0.9929; 0.1748 0.7502 0.9883; 0.9994 0.6658 0.2536; 0.1730 0.9207 0.2568; 0.0033 0.5052 0.5074; 0.1603 0.7555 0.5099; 0.0013 0.6699 0.7539; 0.1693 0.9173 0.7514; 0.3376 0.9980 0.9926; 0.5020 0.2463 0.0013; 0.3330 0.1644 0.2548; 0.4957 0.4147 0.2172; 0.4929 0.2451 0.5067; 0.3380 0.1637 0.7499; 0.3311 0.5049 0.9958; 0.4978 0.7460 0.9808; 0.5040 0.9320 0.2510; 0.4992 0.7578 0.5056; 0.4995 0.9166 0.7547; 0.8303 0.2521 0.9932; 0.6612 0.1676 0.2540; 0.6609 0.9993 0.5025; 0.8326 0.2434 0.5044; 0.6617 0.1684 0.7536; 0.8318 0.4170 0.7479; 0.6698 0.5005 0.9893; 0.8280 0.7528 0.9935; 0.8276 0.9246 0.2555; 0.6573 0.4978 0.5032; 0.8372 0.7556 0.5062; 0.6661 0.6663 0.7452; 0.8321 0.9196 0.7554", "Li": "0.3337 0.9987 0.5059; 0.5003 0.4183 0.7410; 0.3357 0.6686 0.7446; 0.6680 0.0019 0.9983", "P": "0.3332 0.6558 0.2546; 0.3326 0.4925 0.4999; 0.8381 0.4180 0.2574; 0.6690 0.6616 0.2604", "N": "0.9996 0.9977 0.1933; 0.1654 0.2522 0.1894; 0.0001 0.1698 0.4394; 0.1769 0.4254 0.4407; 0.9997 0.0034 0.6934; 0.1653 0.2510 0.6945; 0.9988 0.1687 0.9467; 0.1690 0.4179 0.9404; 0.9849 0.4923 0.1992; 0.1906 0.7369 0.2006; 0.9976 0.6648 0.4390; 0.1565 0.9087 0.4373; 0.0012 0.5002 0.6934; 0.1563 0.7536 0.6923; 0.0004 0.6657 0.9549; 0.1649 0.9162 0.9479; 0.3337 0.9995 0.1884; 0.4981 0.2468 0.1957; 0.3307 0.1775 0.4369; 0.4822 0.4287 0.4316; 0.3333 0.9990 0.7083; 0.4990 0.2456 0.6900; 0.3340 0.1691 0.9442; 0.4999 0.4213 0.0004; 0.3199 0.5127 0.1985; 0.5035 0.7140 0.2016; 0.3331 0.6504 0.4279; 0.5089 0.9083 0.4313; 0.3243 0.4968 0.6569; 0.5123 0.7531 0.6850; 0.3335 0.6630 0.9470; 0.4956 0.9079 0.9457; 0.6706 0.0069 0.2009; 0.8307 0.2751 0.1976; 0.6656 0.1725 0.4424; 0.8348 0.4183 0.4254; 0.6681 0.0020 0.6922; 0.8355 0.2526 0.6904; 0.6677 0.1806 0.9399; 0.8357 0.4196 0.9400; 0.6890 0.5068 0.2056; 0.8099 0.7399 0.1991; 0.6683 0.6623 0.4255; 0.8337 0.9176 0.4442; 0.6788 0.5046 0.6825; 0.8345 0.7497 0.6927; 0.6681 0.6632 0.9392; 0.8431 0.9106 0.9412"}}, "run_times": ["one phase's search with PET-MAD, and its r²SCAN+rVV10 relaxations in our DFT code, 2 runs (96 atoms): 174 to 181 s each on 8 vCPUs (Intel Xeon).", "r²SCAN+rVV10 relaxations and responses to fields and strains, for 1 phase, in our DFT code (96 atoms): 1,183 s on 16 vCPUs (Intel Xeon).", "the phases relaxed again in r²SCAN, in our DFT code, with steps from PET-MAD (96 atoms): 32 s on 8 vCPUs (Intel Xeon).", "r²SCAN relaxations and responses to fields and strains, for 1 phase, in our DFT code (96 atoms): 2,395 s on 16 vCPUs (Intel Xeon).", "the phases relaxed again in PBEsol, in our DFT code, with steps from PET-MAD (96 atoms): 29 s on 8 vCPUs (AMD EPYC).", "PBEsol relaxations and responses to fields and strains, for 1 phase, in our DFT code (96 atoms): 463 s on 16 vCPUs (Intel Xeon).", "the phases relaxed again in LDA, in our DFT code, with steps from PET-MAD (96 atoms): 30 s on 8 vCPUs (AMD EPYC).", "LDA relaxations and responses to fields and strains, for 1 phase, in our DFT code (96 atoms): 837 s on 16 vCPUs (Intel Xeon).", "HSE06 relaxations and responses to fields and strains, for 1 phase, in our DFT code (96 atoms): 4,808 s on 16 vCPUs (Intel Xeon)."]}